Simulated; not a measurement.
{"material": "amorphous Ti₀.₈Hf₀.₂O₂ on monolayer WSe₂", "family": "amorphous insulators on monolayer channels", "design": {"channel": "WSe2", "host": "Ti", "guest": "Hf", "share": 0.2, "nitrogen": 0}, "what": "one periodic stack of amorphous Ti₀.₈Hf₀.₂O₂ and monolayer WSe₂, with two interfaces", "formula": "Hf8Ti32W12H8O84Se24", "method": "A stack is periodic, with one perfect trigonal prismatic sheet of 12 formula units between the two faces of a film of the insulator. The film was melted and quenched alone by the learned potential PET-MAD, with every mass set to 25 u, and four hydrogens on each face, which extra anions balance (two H₂O in an oxide). Restraints kept it within 21 Å, the anions apart, and each hydrogen on an anion near its face. That potential, with D3's dispersion, laid the sheet on the film and set the stack's height. Then r²SCAN+rVV10 relaxed its atoms for up to about eight steps at Γ, and r²SCAN at one other k-point lined up the sheet and the film's middle by the potentials at their atoms. The insulator's edges are medians over 6 cells of the glass alone, which PET-MAD quenched and r²SCAN relaxed. They are from PBE0 with 1/ε∞ of exact exchange, in one snapshot of PET-MAD's zero-point and 300 K vibrations. The sheet is cut from the 2H crystal, as r²SCAN+rVV10 relaxes that. Its edges are the free sheet's in HSE06, each moved as spin–orbit coupling moves r²SCAN's. The code is our DFT code, but for the crystal, the spin–orbit shifts and the glass's ε∞, which are VASP's.", "check_against_measurements": {"summary": "This method failed its check, against 20 barriers for holes by photoemission on MoS₂ and WS₂ of one or more layers. A change of insulator was 1.31 eV off (root mean square), where 0.5 was allowed and predicting no change gives 1.28. The values were 1.0 eV off, and the worst, one each of TiO₂ and ZnO, 2.5 eV. Three changes of channel on silica were 0.95 eV off, against 0.57. Six conduction edges by internal photoemission were from 0.4 eV too low to 1.4 eV too high. These figures are from before hydrogen was tethered to the anions in the melt. The channel's gap, which the barrier for electrons subtracts, is unchecked, as are the density, the permittivity and the bonds.", "properties": {}}, "caveats": ["The barriers rest on the dipoles of the film's faces, which the potential and the assumed amount of hydrogen set, and the standard errors leave that out. The potential feels no long-range field, and nothing keeps a film unpolarised. So a stack's barriers are for the film's middle, between faces whose own can differ by 2 eV. An insulator that is grown on a sheet may meet it quite differently, and its screening of the sheet's gap isn't included.", "A stack has a gap if r²SCAN gives it over 0.3 eV at its one k-point. The others are averaged in, and the mean is unsound if they are the majority.", "By our own rule, a cell is partly crystallised if its cations' strongest Bragg peak is over half a perfect crystal's. Glassy ones have 0.15 to 0.4 of it, and some lie between.", "The hybrid's gaps of these glasses can miss those of real films by about 2 eV either way. Silica's is 9.9 eV against a measured 8.9 (Afanas'ev and Stesmans, 2000).", "The quick quench leaves defects in some films, such as molecules of water, or silicon with under four anions."], "this_stack": {"electron_barrier_ev": 0.105, "hole_barrier_ev": 2.937, "r2scan_gap_at_one_k_point_ev": 1.407}, "mean_of_all_stacks": {"electron_barrier_ev": -0.067, "hole_barrier_ev": 3.11, "percent_with_a_gap": 100.0}, "partly_crystallised": false, "strongest_bragg_peak_of_the_cations": 0.296, "closest_pair_across_without_hydrogen": {"atoms": "Se–O", "angstrom": 2.85}, "hydrogens_on_no_anion": 0, "oxygens_with_two_or_more_hydrogens": 1, "quench_ps": 15.0, "structure_from_learned_potential": {"lattice_angstrom": [[11.424, 0.0, 0.0], [-5.712, 9.894, 0.0], [0.0, 0.0, 24.657]], "sites_fractional": [["W", 0.1681, 0.6566, 0.0688], ["Se", 0.836, 0.3247, 0.0018], ["Se", 0.8344, 0.3234, 0.1366], ["W", 0.3341, 0.9893, 0.0677], ["Se", 0.0018, 0.657, 0.0014], ["Se", 0.0026, 0.6578, 0.1365], ["W", 0.169, 0.1571, 0.069], ["Se", 0.8351, 0.8236, 0.0015], ["Se", 0.8354, 0.824, 0.1366], ["W", 0.3357, 0.4907, 0.0691], ["Se", 0.0025, 0.1571, 0.0022], ["Se", 0.002, 0.157, 0.1365], ["W", 0.5025, 0.8232, 0.0687], ["Se", 0.1686, 0.4899, 0.0016], ["Se", 0.1689, 0.4909, 0.1366], ["W", 0.5019, 0.324, 0.0687], ["Se", 0.1681, 0.9906, 0.0008], ["Se", 0.1693, 0.9902, 0.1359], ["W", 0.6685, 0.6571, 0.0691], ["Se", 0.3355, 0.3239, 0.0015], ["Se", 0.3355, 0.3236, 0.1364], ["W", 0.8352, 0.9901, 0.069], ["Se", 0.5025, 0.6567, 0.0013], ["Se", 0.502, 0.6573, 0.1366], ["W", 0.6692, 0.1571, 0.0684], ["Se", 0.3354, 0.822, 0.0013], ["Se", 0.3353, 0.8242, 0.1357], ["W", 0.8357, 0.4911, 0.0693], ["Se", 0.5028, 0.158, 0.0012], ["Se", 0.5003, 0.1539, 0.1342], ["W", 0.0019, 0.8237, 0.0688], ["Se", 0.6692, 0.4907, 0.0016], ["Se", 0.6685, 0.4906, 0.1364], ["W", 0.0022, 0.3243, 0.0693], ["Se", 0.6693, 0.9905, 0.0013], ["Se", 0.6685, 0.9906, 0.1361], ["O", 0.0674, 0.6911, 0.3175], ["O", 0.674, 0.6905, 0.6398], ["O", 0.0722, 0.1532, 0.4004], ["O", 0.3044, 0.402, 0.3638], ["Ti", 0.9912, 0.5278, 0.3509], ["Ti", 0.4575, 0.1943, 0.3019], ["O", 0.0586, 0.9958, 0.7761], ["O", 0.4952, 0.9562, 0.519], ["Ti", 0.428, 0.2812, 0.7348], ["O", 0.5083, 0.659, 0.354], ["Ti", 0.3039, 0.7587, 0.6948], ["O", 0.2182, 0.474, 0.5486], ["Hf", 0.6111, 0.9119, 0.7543], ["Ti", 0.7114, 0.6337, 0.5743], ["Ti", 0.0511, 0.3056, 0.3676], ["O", 0.4525, 0.0179, 0.4241], ["Ti", 0.6487, 0.6632, 0.7181], ["O", 0.7315, 0.8779, 0.6952], ["Ti", 0.7584, 0.8876, 0.6177], ["O", 0.5541, 0.2664, 0.2404], ["O", 0.8073, 0.9997, 0.7892], ["O", 0.6471, 0.1056, 0.8069], ["Ti", 0.1373, 0.2086, 0.471], ["O", 0.2471, 0.649, 0.6214], ["O", 0.0591, 0.2101, 0.3063], ["Ti", 0.4791, 0.9592, 0.3588], ["O", 0.4548, 0.7487, 0.5555], ["O", 0.1393, 0.4918, 0.342], ["O", 0.9369, 0.2512, 0.6091], ["O", 0.423, 0.9008, 0.7442], ["Ti", 0.9912, 0.7077, 0.6509], ["O", 0.9194, 0.2825, 0.774], ["O", 0.7985, 0.7531, 0.7613], ["Ti", 0.4152, 0.357, 0.3953], ["O", 0.587, 0.4641, 0.7226], ["O", 0.0679, 0.587, 0.426], ["O", 0.353, 0.9889, 0.3086], ["Ti", 0.3296, 0.605, 0.3699], ["O", 0.6886, 0.2606, 0.4351], ["O", 0.8436, 0.4293, 0.2978], ["O", 0.5125, 0.8682, 0.8336], ["Ti", 0.3467, 0.1558, 0.6227], ["O", 0.6566, 0.4608, 0.6057], ["O", 0.1848, 0.6775, 0.5168], ["Ti", 0.0564, 0.1612, 0.6166], ["O", 0.9958, 0.873, 0.6876], ["O", 0.7117, 0.7979, 0.5467], ["O", 0.0732, 0.4214, 0.6793], ["O", 0.3272, 0.3256, 0.4696], ["O", 0.8091, 0.9001, 0.3181], ["O", 0.4378, 0.888, 0.6427], ["O", 0.0916, 0.35, 0.4441], ["O", 0.2743, 0.1086, 0.6998], ["O", 0.1875, 0.8804, 0.406], ["Ti", 0.3842, 0.5798, 0.5833], ["Hf", 0.5065, 0.3864, 0.5154], ["Ti", 0.6548, 0.805, 0.3804], ["O", 0.508, 0.5489, 0.5486], ["O", 0.761, 0.3033, 0.6621], ["O", 0.7794, 0.7557, 0.4014], ["Ti", 0.6926, 0.421, 0.6697], ["Ti", 0.1199, 0.7471, 0.4628], ["Hf", 0.7774, 0.607, 0.4384], ["O", 0.1487, 0.833, 0.5998], ["Ti", 0.0778, 0.4785, 0.6062], ["O", 0.5659, 0.4793, 0.4349], ["O", 0.9742, 0.4032, 0.5267], ["O", 0.3165, 0.3572, 0.7421], ["Hf", 0.5965, 0.097, 0.6306], ["Ti", 0.6038, 0.1313, 0.4905], ["O", 0.8955, 0.3082, 0.3683], ["O", 0.4486, 0.1938, 0.7898], ["O", 0.7156, 0.5312, 0.513], ["O", 0.8287, 0.5085, 0.387], ["O", 0.4617, 0.1898, 0.4908], ["O", 0.0247, 0.1848, 0.5305], ["O", 0.9861, 0.559, 0.6146], ["O", 0.9275, 0.9684, 0.592], ["O", 0.1522, 0.7784, 0.7021], ["O", 0.6262, 0.944, 0.3556], ["O", 0.6868, 0.2101, 0.5565], ["Ti", 0.6181, 0.8842, 0.5158], ["O", 0.6844, 0.0749, 0.6993], ["Ti", 0.3141, 0.0562, 0.4527], ["O", 0.2286, 0.9153, 0.7983], ["O", 0.5423, 0.7081, 0.7529], ["O", 0.4081, 0.5496, 0.6547], ["O", 0.144, 0.0522, 0.4847], ["Hf", 0.4405, 0.0175, 0.814], ["Ti", 0.2635, 0.4508, 0.6981], ["O", 0.0857, 0.9583, 0.3177], ["Ti", 0.8988, 0.928, 0.7394], ["Ti", 0.154, 0.5106, 0.4826], ["O", 0.8755, 0.1905, 0.8913], ["O", 0.3108, 0.5947, 0.4413], ["Ti", 0.1606, 0.1412, 0.3324], ["Hf", 0.0596, 0.9072, 0.5522], ["O", 0.5501, 0.3383, 0.3505], ["Ti", 0.7154, 0.3082, 0.3663], ["O", 0.24, 0.913, 0.5064], ["O", 0.4007, 0.2962, 0.5813], ["O", 0.167, 0.0792, 0.5973], ["O", 0.3464, 0.7728, 0.3547], ["Hf", 0.8891, 0.2439, 0.6946], ["Ti", 0.1771, 0.8693, 0.3329], ["Hf", 0.3252, 0.8372, 0.5697], ["O", 0.6007, 0.8168, 0.4501], ["O", 0.3946, 0.0113, 0.8908], ["O", 0.3075, 0.2068, 0.2867], ["Ti", 0.1528, 0.9469, 0.7305], ["O", 0.4124, 0.0569, 0.5935], ["O", 0.8978, 0.7311, 0.588], ["O", 0.309, 0.1585, 0.3906], ["O", 0.8431, 0.5875, 0.6884], ["O", 0.9607, 0.1096, 0.6846], ["O", 0.5128, 0.2382, 0.6727], ["O", 0.1969, 0.3099, 0.6401], ["O", 0.5985, 0.151, 0.33], ["Ti", 0.8771, 0.2252, 0.5377], ["O", 0.6913, 0.9941, 0.5949], ["Ti", 0.8197, 0.1532, 0.8207], ["O", 0.2789, 0.6114, 0.7293], ["O", 0.967, 0.7449, 0.4816], ["O", 0.7446, 0.0804, 0.4897], ["H", 0.8936, 0.8992, 0.3222], ["H", 0.8315, 0.9898, 0.3069], ["H", 0.5378, 0.3297, 0.2207], ["H", 0.8532, 0.3738, 0.2707], ["H", 0.4481, 0.7726, 0.8337], ["H", 0.3947, 0.9463, 0.9155], ["H", 0.1807, 0.9273, 0.8281], ["H", 0.967, 0.2459, 0.9035]]}, "structure_after_r2scan": {"lattice_angstrom": [[11.424, 0.0, 0.0], [-5.712, 9.894, 0.0], [0.0, 0.0, 24.657]], "sites_fractional": [["W", 0.1907, 0.6421, 0.0732], ["Se", 0.8585, 0.3106, 0.0061], ["Se", 0.857, 0.3087, 0.1414], ["W", 0.3571, 0.9751, 0.072], ["Se", 0.0241, 0.6425, 0.0056], ["Se", 0.0251, 0.6432, 0.1413], ["W", 0.1913, 0.1426, 0.0733], ["Se", 0.8579, 0.8095, 0.0054], ["Se", 0.8579, 0.8096, 0.1411], ["W", 0.3578, 0.4758, 0.0733], ["Se", 0.0247, 0.143, 0.0058], ["Se", 0.0245, 0.1422, 0.1413], ["W", 0.525, 0.8095, 0.0729], ["Se", 0.1907, 0.4752, 0.0056], ["Se", 0.1915, 0.4762, 0.1413], ["W", 0.5244, 0.3087, 0.0731], ["Se", 0.1899, 0.976, 0.0051], ["Se", 0.1921, 0.9759, 0.1408], ["W", 0.6912, 0.6433, 0.0731], ["Se", 0.3578, 0.3091, 0.0055], ["Se", 0.3579, 0.3091, 0.141], ["W", 0.8577, 0.9759, 0.0732], ["Se", 0.5244, 0.6423, 0.0054], ["Se", 0.5244, 0.643, 0.1409], ["W", 0.6916, 0.1419, 0.0728], ["Se", 0.3576, 0.8077, 0.0051], ["Se", 0.3578, 0.8096, 0.1404], ["W", 0.8582, 0.4765, 0.0737], ["Se", 0.5259, 0.1435, 0.005], ["Se", 0.5232, 0.139, 0.1393], ["W", 0.0244, 0.8094, 0.0733], ["Se", 0.6915, 0.4762, 0.0057], ["Se", 0.6911, 0.477, 0.1405], ["W", 0.0246, 0.3094, 0.0738], ["Se", 0.6916, 0.9758, 0.0049], ["Se", 0.6911, 0.9757, 0.141], ["O", 0.0682, 0.6965, 0.3169], ["O", 0.6626, 0.6882, 0.6381], ["O", 0.0702, 0.1576, 0.4], ["O", 0.2982, 0.4036, 0.3642], ["Ti", 0.9888, 0.5322, 0.3497], ["Ti", 0.4574, 0.1978, 0.3008], ["O", 0.0479, 0.9993, 0.776], ["O", 0.4971, 0.969, 0.5272], ["Ti", 0.4182, 0.293, 0.7369], ["O", 0.5066, 0.6587, 0.3541], ["Ti", 0.294, 0.7632, 0.694], ["O", 0.2139, 0.4771, 0.5462], ["Hf", 0.6014, 0.9188, 0.75], ["Ti", 0.7056, 0.6331, 0.5729], ["Ti", 0.0509, 0.311, 0.3662], ["O", 0.4577, 0.0188, 0.4262], ["Ti", 0.6404, 0.6689, 0.7176], ["O", 0.726, 0.8806, 0.6925], ["Ti", 0.7558, 0.8835, 0.616], ["O", 0.5553, 0.2719, 0.2407], ["O", 0.7945, 0.004, 0.7861], ["O", 0.6374, 0.1128, 0.7986], ["Ti", 0.1374, 0.2168, 0.4704], ["O", 0.2345, 0.6523, 0.6195], ["O", 0.0578, 0.2146, 0.3058], ["Ti", 0.4788, 0.9621, 0.3589], ["O", 0.4422, 0.7453, 0.5511], ["O", 0.1377, 0.4977, 0.3411], ["O", 0.9182, 0.2414, 0.6063], ["O", 0.4115, 0.9068, 0.7416], ["Ti", 0.9816, 0.7132, 0.6509], ["O", 0.9088, 0.2854, 0.7699], ["O", 0.7892, 0.7593, 0.7613], ["Ti", 0.4133, 0.3613, 0.3948], ["O", 0.579, 0.4748, 0.7246], ["O", 0.0651, 0.5907, 0.4253], ["O", 0.3525, 0.9926, 0.309], ["Ti", 0.3282, 0.6089, 0.3688], ["O", 0.6892, 0.2724, 0.4346], ["O", 0.8369, 0.4343, 0.2974], ["O", 0.51, 0.8798, 0.8298], ["Ti", 0.3384, 0.1641, 0.6246], ["O", 0.6388, 0.4547, 0.6021], ["O", 0.1771, 0.6791, 0.5159], ["Ti", 0.0471, 0.1628, 0.6159], ["O", 0.9859, 0.8787, 0.6862], ["O", 0.703, 0.7942, 0.5436], ["O", 0.0599, 0.422, 0.6745], ["O", 0.327, 0.3315, 0.4691], ["O", 0.8002, 0.8918, 0.3157], ["O", 0.4314, 0.883, 0.6401], ["O", 0.0882, 0.3542, 0.443], ["O", 0.263, 0.1126, 0.7017], ["O", 0.1895, 0.8861, 0.4056], ["Ti", 0.3788, 0.5775, 0.5807], ["Hf", 0.5056, 0.3863, 0.5159], ["Ti", 0.6499, 0.8083, 0.3802], ["O", 0.5042, 0.55, 0.5462], ["O", 0.7438, 0.306, 0.6602], ["O", 0.7741, 0.7635, 0.405], ["Ti", 0.6779, 0.4237, 0.6681], ["Ti", 0.1158, 0.7514, 0.4616], ["Hf", 0.7738, 0.6114, 0.4382], ["O", 0.1397, 0.8345, 0.5983], ["Ti", 0.0695, 0.4894, 0.6028], ["O", 0.565, 0.4806, 0.4347], ["O", 0.9722, 0.4108, 0.5263], ["O", 0.3007, 0.3637, 0.7413], ["Hf", 0.5899, 0.0862, 0.6212], ["Ti", 0.6046, 0.1318, 0.485], ["O", 0.8958, 0.317, 0.3671], ["O", 0.4409, 0.203, 0.7903], ["O", 0.7164, 0.5349, 0.5126], ["O", 0.8283, 0.5174, 0.386], ["O", 0.4588, 0.1903, 0.4906], ["O", 0.025, 0.1928, 0.5288], ["O", 0.9726, 0.5639, 0.613], ["O", 0.9212, 0.9743, 0.5869], ["O", 0.1406, 0.7823, 0.7011], ["O", 0.6258, 0.9482, 0.3525], ["O", 0.6893, 0.2154, 0.5528], ["Ti", 0.6066, 0.8793, 0.5163], ["O", 0.6742, 0.0744, 0.6918], ["Ti", 0.3102, 0.0602, 0.4534], ["O", 0.22, 0.9206, 0.7982], ["O", 0.5312, 0.7153, 0.7494], ["O", 0.3971, 0.5525, 0.6526], ["O", 0.1465, 0.0596, 0.4848], ["Hf", 0.4321, 0.0236, 0.8125], ["Ti", 0.2495, 0.4534, 0.6954], ["O", 0.0819, 0.9613, 0.3186], ["Ti", 0.8893, 0.9338, 0.7391], ["Ti", 0.152, 0.5163, 0.4806], ["O", 0.8631, 0.1936, 0.8877], ["O", 0.3096, 0.599, 0.4403], ["Ti", 0.158, 0.145, 0.3329], ["Hf", 0.0555, 0.9129, 0.5511], ["O", 0.5482, 0.3427, 0.3498], ["Ti", 0.713, 0.3166, 0.3645], ["O", 0.2371, 0.9151, 0.5059], ["O", 0.3848, 0.2944, 0.5776], ["O", 0.1568, 0.0783, 0.5999], ["O", 0.3457, 0.7768, 0.3546], ["Hf", 0.8748, 0.2461, 0.6911], ["Ti", 0.1761, 0.8748, 0.3319], ["Hf", 0.3155, 0.8379, 0.5693], ["O", 0.588, 0.8229, 0.4482], ["O", 0.3925, 0.0164, 0.8891], ["O", 0.3076, 0.2123, 0.2891], ["Ti", 0.1423, 0.9515, 0.7306], ["O", 0.4028, 0.061, 0.5983], ["O", 0.8902, 0.7402, 0.5878], ["O", 0.3065, 0.1626, 0.392], ["O", 0.8294, 0.5931, 0.6861], ["O", 0.9519, 0.1137, 0.6836], ["O", 0.4953, 0.2594, 0.6741], ["O", 0.189, 0.3131, 0.638], ["O", 0.5964, 0.1555, 0.3313], ["Ti", 0.872, 0.231, 0.5347], ["O", 0.6834, 0.984, 0.5912], ["Ti", 0.8081, 0.1588, 0.8174], ["O", 0.2647, 0.614, 0.7271], ["O", 0.9639, 0.7509, 0.4803], ["O", 0.7407, 0.0825, 0.4862], ["H", 0.8877, 0.8971, 0.3196], ["H", 0.8168, 0.9773, 0.3011], ["H", 0.5558, 0.3484, 0.2236], ["H", 0.8452, 0.3795, 0.2694], ["H", 0.4497, 0.7844, 0.8353], ["H", 0.3906, 0.9559, 0.9166], ["H", 0.1739, 0.9318, 0.8288], ["H", 0.948, 0.2643, 0.9015]]}, "definitions": "The barrier for holes is the channel's valence edge less the insulator's, and that for electrons is the insulator's conduction edge less the channel's. By our own rule, the glass's valence edge passes over one filled level for every 20 anions, which in oxides usually puts it 0.2 to 0.7 eV under the highest, and with nitrogen can put it further. Its conduction edge passes over up to as many empty levels that are spread over fewer than ten atoms.", "run_times": ["r²SCAN and HSE06 on the channel in our DFT code, 2 runs (3 to 12 atoms): 24 to 45 s each on 16 vCPUs (AMD EPYC, Intel Xeon).", "melt, quench and vibrations of the glass with PET-MAD, 6 runs (105 atoms): 1,801 to 2,863 s each on 4 vCPUs (AMD EPYC).", "r²SCAN relaxation of the glass in our DFT code, 6 runs (105 atoms): 238 to 705 s each on 16 vCPUs (AMD EPYC, Intel Xeon).", "levels of the glass in our DFT code, once with HSE06 and twice with dielectric-dependent PBE0, 6 runs (105 atoms): 349 to 1,155 s each on 16 vCPUs (AMD EPYC, Intel Xeon).", "melt and quench of the film with PET-MAD, 16 runs (132 atoms): 1,188 to 2,340 s each on 4 vCPUs (AMD EPYC, Intel Xeon).", "relaxation of the sheet on the film with PET-MAD and D3, 16 runs (168 atoms): 568 to 807 s each on 4 vCPUs (AMD EPYC).", "r²SCAN+rVV10 relaxation of the stack in our DFT code, 16 runs (168 atoms): 85 to 200 s each on 16 vCPUs (AMD EPYC, Intel Xeon)."]}